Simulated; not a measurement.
{"formula": "Hf3Fe8Sn", "space_group": "R3m", "property": "magnetocrystalline anisotropy and orbital moments", "method": {"name": "r²SCAN with spin–orbit coupling, in the projected form, by second variation, summed by tetrahedra, without the spins' canting", "program": "dft", "known_error": "On 20 ferromagnetic metals in our tests, given their measured structures and orders, it had the measured easy direction for 16 and the anisotropy constant within a factor of two for 10, but another order can reverse its sign. r²SCAN has no unique form for spins that can tilt. On 60 random magnets with small cells, in the DFT code but with smearing, older PAW data and coarser k-meshes, the spin–orbit part in its multicollinear form, which we trust less, differed from the projected form's by a median of 21%, and had the other sign for 6."}, "notes": ["With so heavy an element, second variation can be a third off a self-consistent result.", "The anisotropy is for 0 K, and includes the dipolar energy. We haven't tested the orbital moments against measurements.", "An element's sites are numbered as they come in the structure.", "The remaining notes are on the crystal's structure and ground state.", "r²SCAN can give a metal moments that are too large, or that the real one lacks, and can choose the wrong order."], "structure": {"cell": {"a": 4.968, "c": 24.328}, "sites": [["Hf", "3a", 0, 0, 0], ["Hf", "3a", 0, 0, 0.1257], ["Hf", "3a", 0, 0, 0.502], ["Fe", "3a", 0, 0, 0.3132], ["Fe", "3a", 0, 0, 0.813], ["Fe", "9b", 0.166, 0.834, 0.3971], ["Fe", "9b", 0.1676, 0.8324, 0.8956], ["Sn", "3a", 0, 0, 0.6268]], "relaxed_in": "r²SCAN", "starting_structure": "a calculated one from the Alexandria database"}, "values": {"anisotropy_constant_MJ_per_m3": -0.18, "anisotropy_energy_meV_per_magnetic_atom": -0.024, "easy_plane_at_right_angles_to": "c", "direction_is_clear_of_the_k_point_error": true, "field_that_turns_it_out_of_the_plane_T": 0.42, "spin_magnetisation_T": 1.08, "orbital_moments_μB": {"spins along c": {"Hf1": -0.044, "Hf2": -0.038, "Hf3": -0.049, "Fe1": 0.071, "Fe2": 0.061, "Fe3": 0.05, "Fe4": 0.051, "Sn": 0.005}, "spins along a": {"Hf1": -0.057, "Hf2": -0.044, "Hf3": -0.04, "Fe1": 0.055, "Fe2": 0.042, "Fe3": 0.054, "Fe4": 0.056, "Sn": 0.008}}}, "ground_state": {"method": "r²SCAN", "program": "dft", "energy_above_hull_meV_per_atom": 0, "magnetic_order": "ferrimagnetic"}, "notes_on_the_results": {"notes": ["Spin–orbit coupling is added to the collinear state by second variation. In r²SCAN the spin moments within atomic spheres are Hf1 −0.60, Hf2 −0.57, Hf3 −0.54, Fe1 2.49, Fe2 2.47, Fe3 2.47, Fe4 2.53, Sn −0.04 μB. The magnetic atoms are taken to be those of Fe1, Fe2, Fe3 and Fe4.", "The spins lie in the plane at right angles to c. Along c they cost 0.0244 meV per magnetic atom more, so K = −0.181 MJ/m³, to within about 0.045 from the k-points and how they are summed.", "In meV per magnetic atom, the energy along a less that along c is made of −0.0198 from spin–orbit coupling in second variation with smearing, −0.0039 from removing the smearing and −0.0007 from the dipolar fields between the atoms (without a sample's shape). Half the change in each element's spin–orbit energy is Hf −0.0044, Fe +0.0260, Sn −0.0384. That splits what two elements cause together equally between them, and would add up to the first part if second order were exact.", "Orbital moments are means over a site's atoms, projected on orthogonalised (Löwdin) atomic orbitals, in second variation, and positive where parallel to the atom's spin.", "As a magnet it has no easy axis, and so no magnetic hardness.", "The dipolar part is summed over the spin density of the run without spin–orbit coupling. It leaves out each atom's field on itself, taking an atom to be all the points that lie nearest to it. With touching spheres as the atoms, it would be −0.0006 meV per magnetic atom, in place of −0.0007.", "In its projected form, r²SCAN sees the spin density only along the direction that is being tested, so a tilt of the spins away from that direction has no exchange field. Symmetry lets the spins cant when they lie along some of these directions. The projected form leaves out the energy of that canting, which can exceed the whole anisotropy, and reverse its sign.", "The finest k-mesh has 6,912 points. The directions' energies are summed on it by tetrahedra, which have no smearing but converge more slowly with the k-mesh. The density, the spin and orbital moments and the elements' shares have a Gaussian smearing of 0.1 eV. The PAW data and the cutoff, of 561 eV, are the defaults of the DFT code."]}, "run_times": {"this_property": ["r²SCAN single point (12 atoms, 256 k-points, spin-polarised): 31 s on 8 vCPUs (Intel Xeon).", "NumPy and SciPy, dipolar sum over the spin density: 6 s on 8 vCPUs (Intel Xeon).", "r²SCAN single point with force-theorem magnetic anisotropy, continued from the converged state, 2 runs (12 atoms, 256 k-points, spin-polarised): 5.8 min (2,048-point k-mesh for the non-self-consistent bands) and 13 min (6,912-point k-mesh for the non-self-consistent bands) on 8 vCPUs (Intel Xeon).", "Together these used 2.6 vCPU-hours."]}}